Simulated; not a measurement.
{"formula": "C12H8N4S4Zn", "space_group": "C2/c", "property": "electric field gradients and quadrupole couplings", "method": {"name": "r²SCAN+rVV10", "program": "dft", "known_error": "In our tests on 74 crystals, 83 quadrupole couplings of various elements lay typically 10% from the measured ones, and within 25% four times in five, though small ones can be far off."}, "notes": ["The gradients are for atoms at rest. Vzz is the tensor's principal value of largest size. A coupling is the size of eQVzz/h, for the isotope's tabulated quadrupole moment Q (Stone, IAEA, INDC(NDS)-0833, 2021). A site's number counts its element's sites in the structure's order.", "Our tests had no ²H, and no ¹⁴N in a molecule. Where water or a CH₃, NH₃ or NH₄ group turns, a measured coupling is an average, and can be far smaller.", "The remaining notes are on the crystal's structure and ground state.", "The gap in r²SCAN+rVV10 is typically 20 to 30% too narrow, by our tests."], "caution": "Some of these results are doubtful; see the notes after them.", "values": {"sites": {"Zn": {"Vzz_1e21_V_per_m2": -3.87, "asymmetry": 0.71, "isotope": "67Zn", "quadrupole_coupling_size_MHz": 11.4, "highest_NQR_line_MHz": 3.16}, "C1": {"Vzz_1e21_V_per_m2": 2.64, "asymmetry": 0.34}, "C2": {"Vzz_1e21_V_per_m2": -3.0, "asymmetry": 0.77}, "C3": {"Vzz_1e21_V_per_m2": 3.13, "asymmetry": 0.83}, "C4": {"Vzz_1e21_V_per_m2": 2.96, "asymmetry": 0.88}, "C5": {"Vzz_1e21_V_per_m2": 2.46, "asymmetry": 0.28}, "C6": {"Vzz_1e21_V_per_m2": -3.55, "asymmetry": 0.05}, "N1": {"Vzz_1e21_V_per_m2": -5.76, "asymmetry": 0.03, "Vzz_axis": "at 58° to its shortest bond (to C)", "isotope": "14N", "quadrupole_coupling_size_MHz": 2.85, "highest_NQR_line_MHz": 2.16}, "N2": {"Vzz_1e21_V_per_m2": -1.27, "asymmetry": 0.11, "Vzz_axis": "at 17° to its shortest bond (to C)", "isotope": "14N", "quadrupole_coupling_size_MHz": 0.628, "highest_NQR_line_MHz": 0.488}, "H1": {"Vzz_1e21_V_per_m2": 2.8, "asymmetry": 0.07, "isotope": "2H", "quadrupole_coupling_size_MHz": 0.193, "highest_NQR_line_MHz": 0.148}, "H2": {"Vzz_1e21_V_per_m2": 2.75, "asymmetry": 0.07, "isotope": "2H", "quadrupole_coupling_size_MHz": 0.19, "highest_NQR_line_MHz": 0.146}, "H3": {"Vzz_1e21_V_per_m2": 2.7, "asymmetry": 0.09, "isotope": "2H", "quadrupole_coupling_size_MHz": 0.187, "highest_NQR_line_MHz": 0.144}, "H4": {"Vzz_1e21_V_per_m2": 2.82, "asymmetry": 0.08, "isotope": "2H", "quadrupole_coupling_size_MHz": 0.195, "highest_NQR_line_MHz": 0.15}, "S1": {"Vzz_1e21_V_per_m2": -24.6, "asymmetry": 0.8, "isotope": "33S", "quadrupole_coupling_size_MHz": 41.3, "highest_NQR_line_MHz": 22.7}, "S2": {"Vzz_1e21_V_per_m2": 19.6, "asymmetry": 0.03, "isotope": "33S", "quadrupole_coupling_size_MHz": 32.9, "highest_NQR_line_MHz": 16.4}}}, "structure": {"cell": {"a": 15.561, "b": 9.436, "c": 10.971, "beta": 101.77}, "sites": [["Zn", "4e", 0, 0.049, 0.25], ["C", "8f", 0.0349, 0.2836, 0.9348], ["C", "8f", 0.0406, 0.3653, 0.5984], ["C", "8f", 0.0404, 0.1886, 0.0316], ["C", "8f", 0.0969, 0.2504, 0.4371], ["C", "8f", 0.1082, 0.3479, 0.5329], ["C", "8f", 0.1716, 0.1146, 0.7711], ["N", "8f", 0.0236, 0.172, 0.4042], ["N", "8f", 0.1077, 0.0447, 0.7426], ["H", "8f", 0.0895, 0.2942, 0.8882], ["H", "8f", 0.0981, 0.1226, 0.0603], ["H", "8f", 0.1473, 0.2348, 0.3829], ["H", "8f", 0.1681, 0.4096, 0.5558], ["S", "8f", 0.0572, 0.4925, 0.7186], ["S", "8f", 0.2431, 0.2873, 0.1901]], "relaxed_in": "r²SCAN+rVV10", "starting_structure": "a measured one from the Crystallography Open Database"}, "ground_state": {"method": "r²SCAN+rVV10", "program": "dft", "energy_above_hull_meV_per_atom": 239, "magnetic_order": "none"}, "notes_on_the_results": {"notes": ["By Löwdin's projections, N1's p orbital along the axis of Vzz holds 1.58 electrons, and the two across it 1.22 each on average; N2's p orbital along the axis of Vzz holds 1.44 electrons, and the two across it 1.34 each on average. These counts move charge from anions to cations, so they compare only between sites with like neighbours, and to about 0.03 electron. In our tests such counts followed large changes of a gradient, but not always those of about 10%.", "Where the asymmetry is near 1, Vzz's sign and axis say little.", "The remaining notes are on the crystal's structure and ground state.", "Its volume ends 7% smaller than in the measured structure from which it began. The calculation leaves out thermal and zero-point expansion."]}, "run_times": {"this_property": ["r²SCAN+rVV10 single point with electric field gradients (58 atoms, 48 k-points): 27 s on 16 vCPUs (AMD EPYC).", "r²SCAN+rVV10 single point (58 atoms, 48 k-points): 37 s on 16 vCPUs (AMD EPYC).", "Together these used 17 vCPU-minutes."]}}